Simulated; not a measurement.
{"formula": "C11H11ClO3", "space_group": "P2_1", "property": "spin–orbit splittings at the band edges", "method": {"name": "r²SCAN with spin–orbit coupling", "program": "dft", "known_error": "In our tests on 11 semiconductors with no atom heavier than tellurium, r²SCAN's split-off energies were typically 5% under the measured ones (in Carrier and Wei, arXiv:cond-mat/0403409), while its gaps are usually too narrow, and its spin splittings have had only one test against measurement (Sakano et al., arXiv:1205.3005)."}, "notes": ["The bands, and so the gap, were made self-consistent with spin–orbit coupling, with no atom moved.", "Coordinates of k are in the reciprocal axes of the conventional cell.", "The remaining notes are on the crystal's structure and ground state.", "In a crystal of molecules, the gap in r²SCAN+rVV10 was typically 35 to 45% narrower than by G₀W₀ in our tests."], "values": {"r²SCAN_gap_without_the_coupling_eV": 2.44, "r²SCAN_gap_with_the_coupling_eV": 2.44, "valence_top_at": "Γ", "conduction_bottom_at": "zone-boundary point k = (0.5, 0, 0)", "valence_spin_splitting_meV": 0, "valence_spin_splitting_coefficient_α_eV_Å": "under 0.05", "conduction_spin_splitting_meV": 0, "conduction_spin_splitting_coefficient_α_eV_Å": "under 0.05"}, "structure": {"cell": {"a": 7.207, "b": 5.566, "c": 12.796, "beta": 92.04}, "sites": [["C", "2a", 0.0538, -0.0034, 0.2915], ["C", "2a", 0.1591, 0.1998, 0.2995], ["C", "2a", 0.1506, 0.0706, 0.1328], ["C", "2a", 0.1625, 1, 0.0262], ["C", "2a", 0.2214, 0.2486, 0.1978], ["C", "2a", 0.2431, 0.12, 0.9468], ["C", "2a", 0.2505, 0.9924, 0.8491], ["C", "2a", 0.2552, 0.9056, 0.5908], ["C", "2a", 0.269, 0.6953, 0.5195], ["C", "2a", 0.3234, 0.3655, 0.9624], ["C", "2a", 0.3423, 0.0358, 0.7617], ["H", "2a", 0.0227, 0.3907, 0.6541], ["H", "2a", 0.1008, 0.8257, 0.0095], ["H", "2a", 0.1892, 0.3002, 0.3702], ["H", "2a", 0.1288, 0.646, 0.4923], ["H", "2a", 0.1732, 0.8249, 0.845], ["H", "2a", 0.3102, 0.3941, 0.176], ["H", "2a", 0.2447, 0.4645, 0.0195], ["H", "2a", 0.3214, 0.4679, 0.8901], ["H", "2a", 0.3366, 0.543, 0.558], ["H", "2a", 0.3446, 0.7497, 0.4509], ["H", "2a", 0.4679, 0.3574, 0.9917], ["O", "2a", 0.0471, 0.9161, 0.1917], ["O", "2a", 0.178, 0.0932, 0.5711], ["O", "2a", 0.3439, 0.8607, 0.6852], ["Cl", "2a", 0.4872, 0.2744, 0.7376]], "relaxed_in": "r²SCAN+rVV10", "starting_structure": "a measured one from the Crystallography Open Database"}, "ground_state": {"method": "r²SCAN+rVV10", "program": "dft", "energy_above_hull_meV_per_atom": 273, "magnetic_order": "none"}, "notes_on_the_results": {"notes": ["Without the coupling, neither edge is a threefold level that lies clear of the other bands, so no split-off energy is given.", "Spins at the valence edge: the band's two branches lie within 1 meV of each other. Near Γ they have no splitting that is linear in k, or one with a coefficient under 0.05 eV Å.", "Spins at the conduction edge: the band's two branches lie within 1 meV of each other. Near the zone-boundary point k = (0.5, 0, 0) they have no splitting that is linear in k, or one with a coefficient under 0.05 eV Å.", "The remaining notes are on the crystal's structure and ground state.", "Its volume ends 6% smaller than in the measured structure from which it began. The calculation leaves out thermal and zero-point expansion."]}, "run_times": {"this_property": ["r²SCAN single point, 2 runs (52 atoms): 8 s (24 k-points) and 18 s (80 k-points) on 16 vCPUs (AMD EPYC).", "r²SCAN single point with band energies, 3 runs (52 atoms, 24 k-points): from 14 s (bands at 11 k-points) to 29 s (bands at 73 k-points) on 16 vCPUs (AMD EPYC), summing to 57 s.", "r²SCAN+SOC single point with band energies (52 atoms, 24 k-points, with a search for the band edges over many further k-points): 99 s on 16 vCPUs (AMD EPYC).", "Together these used 49 vCPU-minutes."]}}